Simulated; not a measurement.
{"material": "an amorphous solid of 35.0% As, 65.0% Se by atoms", "nominal_atomic_percent": {"As": 35.0, "Se": 65.0}, "how_its_cells_were_made": "A learned potential (a NEP) cooled 6 melts of about 99 atoms (starting temperature 1200 K) at 0.7 K/ps, under 0.3 GPa, and another, PET-MAD, annealed them. VASP, in r²SCAN+rVV10 without spin, then relaxed each glass's atoms and volume at 0 K. The melts were cooled under a load, which was chosen to bring six trial glasses near their measured densities. So fast a quench leaves more disorder than a real glass has, and the composition may really crystallise or unmix.", "cell": "Number 4 of 6. One cell's values scatter about the glass's.", "atoms_in_the_cell": {"As": 34, "Se": 64}, "structure": {"method": "A learned potential's quench, last relaxed in r²SCAN+rVV10 by our DFT code.", "cubic_cell_side_angstrom": 14.273, "positions_angstrom": {"As": [[8.67, 10.69, 8.39], [0.71, 1.79, 7.03], [6.09, 3.61, 4.92], [11.29, 3.4, 12.09], [4.59, 13.17, 13.61], [8.12, 13.06, 14.27], [8.92, 7.82, 13.99], [11.39, 3.58, 4.92], [13.8, 1.82, 14.17], [9.6, 11.29, 2.34], [11.92, 11.01, 9.68], [0.46, 13.31, 9.46], [4.93, 5.62, 2.07], [2.55, 12.91, 4.29], [1.85, 10.97, 11.29], [13.88, 8.32, 11.43], [10.29, 0.79, 2.72], [5.11, 4.08, 8.44], [4.1, 12.65, 8.65], [0.18, 7.25, 1.01], [8.51, 3.67, 9.67], [14.12, 0.09, 2.79], [2.34, 6.05, 8.13], [3.09, 9.56, 3.13], [10.03, 6.14, 7.06], [7.47, 14.18, 9.35], [6.45, 12.8, 6.09], [11.18, 0.22, 8.39], [6.58, 5.48, 12.14], [11.9, 7.04, 12.21], [6.63, 13.88, 2.61], [4.39, 7.01, 5.18], [2.01, 3.71, 1.09], [11.65, 12.77, 14.01]], "Se": [[1.6, 10.53, 13.69], [8.44, 4.32, 7.35], [5.37, 0.18, 4.6], [13.99, 4.01, 7.2], [14.17, 4.94, 1.59], [13.12, 4.99, 12.08], [1.97, 13.03, 7.59], [3.77, 11.79, 2.49], [12.89, 10.52, 11.85], [3.56, 8.18, 11.88], [13.58, 7.99, 9.07], [7.33, 8.73, 8.02], [7.16, 11.82, 9.91], [7.72, 0.67, 12.76], [2.99, 6.2, 3.37], [0.31, 13.88, 0.42], [10.94, 13.12, 10.37], [1.91, 9.82, 5.24], [8.77, 8.1, 6.3], [1.86, 4.93, 10.22], [9.68, 11.57, 13.21], [6.75, 7.74, 12.93], [4.68, 6.41, 8.75], [13.09, 0.8, 5.74], [3.45, 9.1, 14.03], [0.43, 7.96, 4.89], [10.25, 5.71, 4.7], [9.58, 12.22, 4.55], [8.48, 5.82, 10.72], [5.01, 0.52, 1.07], [12.73, 1.44, 12.05], [5.62, 0.19, 11.82], [4.13, 10.24, 10.87], [13.74, 4.27, 4.87], [10.07, 9.53, 9.99], [11.91, 11.76, 1.91], [9.75, 8.95, 2.92], [11.21, 3.05, 2.58], [4.71, 11.28, 6.74], [2.05, 0.85, 3.47], [12.52, 13.12, 6.9], [2.05, 13.38, 11.31], [8.04, 1.62, 2.6], [5.24, 8.98, 4.02], [5.36, 0.43, 8.14], [5.01, 3.3, 2.79], [7.46, 4.39, 14.1], [4.08, 3.67, 6.29], [14.19, 1.39, 9.26], [3.59, 5.17, 0.07], [3.1, 3.09, 9.51], [10.61, 0.65, 0.31], [8.91, 14.22, 7.38], [1.58, 8.32, 8.56], [12.18, 7.75, 0.23], [1.57, 2.7, 13.24], [6.51, 5.98, 4.69], [9.5, 5.49, 0.06], [7.48, 11.08, 4.75], [7.81, 8.34, 1.76], [6.3, 11.54, 13.85], [0.3, 12.17, 3.68], [13.45, 8.37, 2.99], [10.89, 3.27, 9.7]]}}, "density": {"method": "The volume that VASP's r²SCAN+rVV10 gave after the learned potential's quench.", "known_error": "It was about 4% under the measured density in 32 chalcogenide glasses and films.", "g_per_cm3": 4.34}, "thermal_conductivity": {"method": "Calculated by the harmonic theory of Allen and Feldman, in r²SCAN+rVV10 without spin, by our plane-wave PAW DFT code. That relaxed the cell's atoms again at its volume, to 0.003 eV/Å, and found its force constants by perturbation theory, at 300 eV and Γ. They were interpolated to 4×4×4 wavevectors, with the long-ranged forces of the Born charges. A mode's diffusivity sums its couplings to the others by the heat flux, and we gave that sum's delta function a Gaussian's standard deviation of 0.38 meV, which is four spacings of the lower half of the modes. The modes have Bose–Einstein statistics, and the structure is frozen at every temperature. Anharmonicity, the long free paths of sound waves, any electrons' heat and a film's interfaces are left out.", "known_error": "It usually reads low, and it failed its check on changes. For about 35 chalcogenide glasses and films at room temperature, it gave a median of about 0.75 of the measured value, and 0.6 to 1.15 for eight in ten. Most bulk selenides read about 0.7, as did Ge₂Sb₂Te₅, the best-measured film, while one laboratory's films and two Te-rich glasses mostly read high. It followed the changes among bulk Ge–Ga–Se glasses, but among like tellurides it did worse than assuming none. Other temperatures are unchecked, and many such glasses soften or crystallise below 600 K.", "at_300_k_w_per_m_k": 0.139, "along_x_y_and_z_at_300_k_w_per_m_k": [0.146, 0.131, 0.141], "by_temperature_w_per_m_k": {"100 K": 0.124, "150 K": 0.132, "200 K": 0.136, "250 K": 0.138, "300 K": 0.139, "400 K": 0.14, "500 K": 0.141, "600 K": 0.141}}, "dielectric_response": {"method": "Perturbation theory in r²SCAN+rVV10 by our DFT code, on one shifted k-point, with the ions' part from the harmonic modes at Γ. One soft mode can dominate that part in a cell.", "known_error": "These weren't checked against measurements, and defect levels in a quenched cell's gap can inflate them. In 99 chalcogenide cells the electronic constant was a median 6% above that of a method in VASP, and the static one 9%.", "electronic_dielectric_constant": 7.54, "static_dielectric_constant": 9.77, "mean_born_charges_e": {"As": 1.67, "Se": -0.89}}, "run_times": ["r²SCAN+rVV10 relaxation, perturbation theory with a field and Allen–Feldman sums in our DFT code (98 atoms): 961 s on 16 vCPUs (AMD EPYC)."]}